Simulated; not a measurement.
{"formula": "C11H13ClN2O5S", "space_group": "P-1", "property": "band gap", "method": {"name": "HSE06, without phonons or spin–orbit coupling, but for the values that name the coupling", "program": "dft", "known_error": ""}, "notes": ["Coordinates of k are in the reciprocal axes of the conventional cell."], "structure": {"cell": {"a": 7.433, "b": 9.522, "c": 10.317, "alpha": 103.36, "beta": 106.37, "gamma": 105.25}, "sites": [["C", "2i", 0.0502, 0.2839, 0.4658], ["C", "2i", 0.1024, 0.677, 0.3104], ["C", "2i", 0.1695, 0.3928, 0.6176], ["C", "2i", 0.2157, 0.6085, 0.2296], ["C", "2i", 0.2362, 0.7892, 0.4592], ["C", "2i", 0.2744, 0.1067, 0.1365], ["C", "2i", 0.3299, 0.8172, 0.8549], ["C", "2i", 0.35, 0.2102, 0.0733], ["C", "2i", 0.4007, 0.0421, 0.207], ["C", "2i", 0.4029, 0.9201, 0.7893], ["C", "2i", 0.4549, 0.75, 0.9238], ["H", "2i", 0.0114, 0.6524, 0.6002], ["H", "2i", 0.0286, 0.7387, 0.2478], ["H", "2i", 0.1121, 0.5265, 0.1255], ["H", "2i", 0.1471, 0.236, 0.4225], ["H", "2i", 0.122, 0.0792, 0.1328], ["H", "2i", 0.1777, 0.7891, 0.8525], ["H", "2i", 0.2501, 0.3371, 0.6827], ["H", "2i", 0.2769, 0.494, 0.6151], ["H", "2i", 0.3321, 0.6965, 0.2185], ["H", "2i", 0.3191, 0.7301, 0.519], ["H", "2i", 0.343, 0.8878, 0.4522], ["H", "2i", 0.3468, 0.9624, 0.2587], ["H", "2i", 0.4018, 0.6663, 0.9722], ["O", "2i", 0.0452, 0.244, 0.9985], ["O", "2i", 0.0442, 0.4469, 0.6819], ["O", "2i", 0.0973, 0.0154, 0.748], ["O", "2i", 0.2897, 0.3813, 0.9557], ["O", "2i", 0.3589, 0.1099, 0.6495], ["N", "2i", 0.1107, 0.8437, 0.5317], ["N", "2i", 0.2191, 0.2834, 1.0039], ["S", "2i", 0.2372, 0.9884, 0.682], ["Cl", "2i", 0.3401, 0.5015, 0.3223]], "relaxed_in": "r²SCAN+rVV10", "starting_structure": "a measured one from the Crystallography Open Database"}, "values": {"band_gap_eV": 3.28, "gap_type": "direct", "valence_top_at": "zone-boundary point k = (0.5, 0, −0.5)", "conduction_bottom_at": "zone-boundary point k = (0.5, 0, −0.5)", "least_direct_gap_eV": 3.28, "band_gap_with_spin_orbit_eV": 3.28}, "ground_state": {"method": "r²SCAN+rVV10", "program": "dft", "energy_above_hull_meV_per_atom": 374, "band_gap_eV": 2.18, "magnetic_order": "none"}, "notes_on_the_results": {"notes": ["Spin–orbit coupling doesn't change the gap in r²SCAN on this structure, and so is taken not to change HSE06's."]}, "run_times": {"this_property": ["HSE06 single point with band energies (66 atoms, 18 k-points, bands at 6 k-points): 64 s on 32 vCPUs (Intel Xeon).", "r²SCAN single point, 2 runs (66 atoms): 14 s (18 k-points) and 18 s (72 k-points) on 16 vCPUs (Intel Xeon).", "r²SCAN single point with band energies, 2 runs (66 atoms, 18 k-points): 22 s (bands at 84 k-points) and 30 s (bands at 24 k-points) on 16 vCPUs.", "r²SCAN+SOC single point with band energies (66 atoms, 18 k-points, with a search for the band edges over many further k-points): 58 s on 16 vCPUs (Intel Xeon).", "Together these used 72 vCPU-minutes.", "Of these, the runs added for a study of the band edges with spin–orbit coupling (methods run: r²SCAN, r²SCAN+SOC) used 38 vCPU-minutes.", "A calculation may also rest on runs that weren't added for it."]}}